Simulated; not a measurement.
{"formula": "Cr4RuIr3", "space_group": "I4/mmm", "property": "Bader charges", "method": {"name": "r²SCAN, with Bader's analysis of the density", "program": "our DFT code", "known_error": "In our tests on over 100 crystals, our DFT code's and VASP's mean charges of an element differed by 0.01 e in the median, and by about 0.3 e at most, in perchlorates, where our DFT code's match a calculation with all the electrons."}, "notes": ["Sites are numbered by element in the order of the structure's list, and are given only where an element's atoms differ by 0.05 e or more.", "A Bader charge is not an oxidation state: in a salt it's usually smaller, and in an alloy it also counts how the atoms share the space.", "Our own script averages the atoms' charges, and gives any maximum of the density on a bond between two like atoms of a non-metal or metalloid to those atoms.", "Electrons between the atoms, as in an electride, count as an atom's unless the density has a maximum there.", "The values leave out spin–orbit coupling.", "The remaining notes are on the crystal's structure and ground state.", "r²SCAN puts the magnetic metals Cr, Fe and Co too low in energy beside many of their compounds, so one that has been made can seem unstable, most of all where that element is among its competing phases.", "r²SCAN can give a metal moments that are too large, or that the real one lacks, and can choose the wrong order.", "r²SCAN's large moments on Cr made several metals' volumes over 5% too large in our tests."], "values": {"mean_charges_e": {"Cr": 0.89, "Ru": -0.51, "Ir": -1.02}, "charges_of_unlike_sites_e": {"Ir1": -1.17, "Ir2": -0.94}, "mean_basin_volumes_Å3": {"Cr": 9.7, "Ru": 15.8, "Ir": 17.9}}, "structure": {"cell": {"a": 3.827, "c": 14.81}, "sites": [["Cr", "8g", 0, 0.5, 0.1249], ["Ru", "2a", 0, 0, 0], ["Ir", "2b", 0, 0, 0.5], ["Ir", "4e", 0, 0, 0.2497]], "relaxed_in": "r²SCAN", "starting_structure": "a calculated one from the Alexandria database"}, "ground_state": {"method": "r²SCAN", "program": "our DFT code", "energy_above_hull_meV_per_atom": 53, "magnetic_order": "antiferromagnetic"}, "run_times": {"this_property": ["Our DFT code, r²SCAN single point with Bader charges (16 atoms, 392 k-points, spin-polarised): 37 s on 16 vCPUs (AMD EPYC)."]}}